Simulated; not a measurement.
{"series": "The ions of Fe(CO)X, in the gas", "what_changes": "the ligand X", "about": "These values are gathered from the members' own records, and the series may have further members that aren't given here. A pair of members is compared in the methods that have both. The methods disagree on it if two put it in opposite orders, each by more than any stated margin, and it's otherwise too close to tell if one is within that margin. Signs are counted likewise. A percentage is null where the mean size is within the margin. Agreement between methods doesn't show that they're right.", "quantities": [{"quantity": "the vertical ionisation energy, in eV", "methods_and_checks": ["Single points in PySCF, in a triple-zeta basis with diffuse functions (quadruple zeta for CCSD(T)), on ωB97X-D3(BJ) structures, with a shared spin–orbit shift and, unless the value is vertical, zero-point energy. A member may never have been made. The check that follows covers only the members that are marked as within it. On 24 measured vertical ionisation energies of transition metals' compounds (d⁰ and d¹⁰ halides and oxides, metallocenes and two carbonyls), ωB97M-V is off by a mean of 0.22 eV (2.3%), which passes the limit of 5% that was set beforehand, as do its trends."], "members": [{"member": "FeCp(CO) (X = Cp)", "note": "In the reference determinant of B2GP-PLYP-D3(BJ), FeCp(CO) is a mixture of spins (⟨S²⟩ is 4.20, against 3.75 for a pure quartet), which makes B2GP-PLYP-D3(BJ) less sure.", "ωB97M-V": 7.39, "PBE0-D3(BJ)": 7.35, "r²SCAN-D4": 7.54, "B2GP-PLYP-D3(BJ)": 7.19, "CCSD(T)": 7.42}, {"member": "FeH(CO) (X = H)", "note": "In the reference determinant of B2GP-PLYP-D3(BJ), FeH(CO) is a mixture of spins (⟨S²⟩ is 4.07, against 3.75 for a pure quartet), which makes B2GP-PLYP-D3(BJ) less sure.", "ωB97M-V": 8.49, "PBE0-D3(BJ)": 8.54, "r²SCAN-D4": 8.85, "B2GP-PLYP-D3(BJ)": 8.68, "CCSD(T)": 8.4}, {"member": "FeF(CO) (X = F)", "note": "The lowest state of FeF(CO)⁺ at the neutral's structure differs from the neutral's by more than one electron's orbital, so a spectrum's first strong band may be another's. In the reference determinant of B2GP-PLYP-D3(BJ), FeF(CO) is a mixture of spins (⟨S²⟩ is 4.07, against 3.75 for a pure quartet), which makes B2GP-PLYP-D3(BJ) less sure.", "ωB97M-V": 8.69, "PBE0-D3(BJ)": 8.85, "r²SCAN-D4": 9.1, "B2GP-PLYP-D3(BJ)": 8.99, "CCSD(T)": 8.72}, {"member": "FeCl(CO) (X = Cl)", "note": "In B2GP-PLYP-D3(BJ), FeCl(CO)⁺ at the neutral's structure slid away from the electronic state that it started in. In the reference determinant of B2GP-PLYP-D3(BJ), FeCl(CO) is a mixture of spins (⟨S²⟩ is 4.22, against 3.75 for a pure quartet), which makes B2GP-PLYP-D3(BJ) less sure.", "ωB97M-V": 8.79, "PBE0-D3(BJ)": 8.8, "r²SCAN-D4": 8.94, "B2GP-PLYP-D3(BJ)": 8.58, "CCSD(T)": 8.79}, {"member": "FeBr(CO) (X = Br)", "ωB97M-V": 8.7, "PBE0-D3(BJ)": 8.64, "r²SCAN-D4": 8.74, "B2GP-PLYP-D3(BJ)": 8.99, "CCSD(T)": 8.66}, {"member": "FeI(CO) (X = I)", "ωB97M-V": 8.44, "PBE0-D3(BJ)": 8.33, "r²SCAN-D4": 8.37, "B2GP-PLYP-D3(BJ)": 8.79, "CCSD(T)": 8.39}], "agreement": {"margin": 0.05, "all methods": {"on_each_member's_sign": {"agree": 6, "disagree": 0}, "on_each_pair's_order": {"agree": 8, "disagree": 6, "too_close_to_tell": 1}}, "PBE0-D3(BJ) against ωB97M-V": {"on_each_member's_sign": {"agree": 6, "disagree": 0}, "on_each_pair's_order": {"agree": 12, "disagree": 0, "too_close_to_tell": 3}, "mean_difference": 0.00167, "mean_absolute_difference_as_percent_of_the_mean_size": 0.9, "mean_absolute_difference_in_changes_between_members_as_percent_of_their_mean_size": 21.7}, "r²SCAN-D4 against ωB97M-V": {"on_each_member's_sign": {"agree": 6, "disagree": 0}, "on_each_pair's_order": {"agree": 11, "disagree": 2, "too_close_to_tell": 2}, "mean_difference": 0.173, "mean_absolute_difference_as_percent_of_the_mean_size": 2.3, "mean_absolute_difference_in_changes_between_members_as_percent_of_their_mean_size": 42.1}, "B2GP-PLYP-D3(BJ) against ωB97M-V": {"on_each_member's_sign": {"agree": 6, "disagree": 0}, "on_each_pair's_order": {"agree": 9, "disagree": 4, "too_close_to_tell": 2}, "mean_difference": 0.12, "mean_absolute_difference_as_percent_of_the_mean_size": 3.0, "mean_absolute_difference_in_changes_between_members_as_percent_of_their_mean_size": 55.1}, "CCSD(T) against ωB97M-V": {"on_each_member's_sign": {"agree": 6, "disagree": 0}, "on_each_pair's_order": {"agree": 13, "disagree": 0, "too_close_to_tell": 2}, "mean_difference": -0.02, "mean_absolute_difference_as_percent_of_the_mean_size": 0.5, "mean_absolute_difference_in_changes_between_members_as_percent_of_their_mean_size": 11.0}}}, {"quantity": "the adiabatic ionisation energy, in eV", "methods_and_checks": ["Single points in PySCF, in a triple-zeta basis with diffuse functions (quadruple zeta for CCSD(T)), on ωB97X-D3(BJ) structures, with a shared spin–orbit shift and, unless the value is vertical, zero-point energy. A member may never have been made. Each ion has the lowest form that any start reached. Other isomers weren't searched for, and may lie lower. The check that follows covers only the members that are marked as within it. On 23 measured adiabatic ionisation energies of transition metals' compounds (small oxides, carbonyls, Cp compounds and three monofluorides), ωB97M-V is off by a mean of 0.22 eV (2.9%), which passes the limit of 5% that was set beforehand, as do its trends."], "members": [{"member": "FeCp(CO) (X = Cp)", "note": "It's within the check. The methods disagree on the spin of FeCp(CO)⁺: the triplet is lower in r²SCAN-D4, by up to 0.03 eV. The relaxed FeCp(CO)⁺ is taken as the quintet in every method. In the reference determinant of B2GP-PLYP-D3(BJ), FeCp(CO) is a mixture of spins (⟨S²⟩ is 4.20, against 3.75 for a pure quartet), which makes B2GP-PLYP-D3(BJ) less sure.", "ωB97M-V": 6.94, "PBE0-D3(BJ)": 7.06, "r²SCAN-D4": 7.41, "B2GP-PLYP-D3(BJ)": 6.85, "CCSD(T)": 7.09}, {"member": "FeH(CO) (X = H)", "note": "In the reference determinant of B2GP-PLYP-D3(BJ), FeH(CO) is a mixture of spins (⟨S²⟩ is 4.07, against 3.75 for a pure quartet), which makes B2GP-PLYP-D3(BJ) less sure.", "ωB97M-V": 7.65, "PBE0-D3(BJ)": 7.89, "r²SCAN-D4": 8.33, "B2GP-PLYP-D3(BJ)": 8.0, "CCSD(T)": 7.78}, {"member": "FeF(CO) (X = F)", "note": "In the reference determinant of B2GP-PLYP-D3(BJ), FeF(CO) is a mixture of spins (⟨S²⟩ is 4.07, against 3.75 for a pure quartet), which makes B2GP-PLYP-D3(BJ) less sure.", "ωB97M-V": 7.81, "PBE0-D3(BJ)": 8.04, "r²SCAN-D4": 8.5, "B2GP-PLYP-D3(BJ)": 8.12, "CCSD(T)": 7.89}, {"member": "FeCl(CO) (X = Cl)", "note": "In the reference determinant of B2GP-PLYP-D3(BJ), FeCl(CO) is a mixture of spins (⟨S²⟩ is 4.22, against 3.75 for a pure quartet), which makes B2GP-PLYP-D3(BJ) less sure.", "ωB97M-V": 8.01, "PBE0-D3(BJ)": 8.21, "r²SCAN-D4": 8.58, "B2GP-PLYP-D3(BJ)": 7.85, "CCSD(T)": 8.1}, {"member": "FeBr(CO) (X = Br)", "ωB97M-V": 8.02, "PBE0-D3(BJ)": 8.19, "r²SCAN-D4": 8.53, "B2GP-PLYP-D3(BJ)": 8.37, "CCSD(T)": 8.1}, {"member": "FeI(CO) (X = I)", "ωB97M-V": 8.02, "PBE0-D3(BJ)": 8.15, "r²SCAN-D4": 8.43, "B2GP-PLYP-D3(BJ)": 8.35, "CCSD(T)": 8.06}], "agreement": {"margin": 0.05, "all methods": {"on_each_member's_sign": {"agree": 6, "disagree": 0}, "on_each_pair's_order": {"agree": 8, "disagree": 4, "too_close_to_tell": 3}}, "PBE0-D3(BJ) against ωB97M-V": {"on_each_member's_sign": {"agree": 6, "disagree": 0}, "on_each_pair's_order": {"agree": 12, "disagree": 0, "too_close_to_tell": 3}, "mean_difference": 0.182, "mean_absolute_difference_as_percent_of_the_mean_size": 2.3, "mean_absolute_difference_in_changes_between_members_as_percent_of_their_mean_size": 13.9}, "r²SCAN-D4 against ωB97M-V": {"on_each_member's_sign": {"agree": 6, "disagree": 0}, "on_each_pair's_order": {"agree": 10, "disagree": 1, "too_close_to_tell": 4}, "mean_difference": 0.555, "mean_absolute_difference_as_percent_of_the_mean_size": 7.2, "mean_absolute_difference_in_changes_between_members_as_percent_of_their_mean_size": 31.1}, "B2GP-PLYP-D3(BJ) against ωB97M-V": {"on_each_member's_sign": {"agree": 6, "disagree": 0}, "on_each_pair's_order": {"agree": 10, "disagree": 2, "too_close_to_tell": 3}, "mean_difference": 0.182, "mean_absolute_difference_as_percent_of_the_mean_size": 3.4, "mean_absolute_difference_in_changes_between_members_as_percent_of_their_mean_size": 58.0}, "CCSD(T) against ωB97M-V": {"on_each_member's_sign": {"agree": 6, "disagree": 0}, "on_each_pair's_order": {"agree": 12, "disagree": 0, "too_close_to_tell": 3}, "mean_difference": 0.095, "mean_absolute_difference_as_percent_of_the_mean_size": 1.2, "mean_absolute_difference_in_changes_between_members_as_percent_of_their_mean_size": 10.6}}}, {"quantity": "the adiabatic electron affinity, in eV", "methods_and_checks": ["Single points in PySCF, in a triple-zeta basis with diffuse functions (quadruple zeta for CCSD(T)), on ωB97X-D3(BJ) structures, with a shared spin–orbit shift and, unless the value is vertical, zero-point energy. A member may never have been made. Each ion has the lowest form that any start reached. Other isomers weren't searched for, and may lie lower. The check that follows covers only the members that are marked as within it. On 36 measured adiabatic electron affinities of transition metals' compounds (mostly oxides and carbonyls, with only two halides), ωB97M-V is off by a mean of 0.20 eV (9.8%), which passes the limit of 12% that was set beforehand, as do its trends."], "members": [{"member": "FeCp(CO) (X = Cp)", "note": "In B2GP-PLYP-D3(BJ) the adiabatic affinity is above the vertical detachment energy, by up to 0.19 eV in electronic energy, which a method's own lowest structures and states couldn't give. These are single points on ωB97X-D3(BJ)'s, so at least one of the two values is poor there. In the reference determinant of B2GP-PLYP-D3(BJ), FeCp(CO) is a mixture of spins (⟨S²⟩ is 4.20, against 3.75 for a pure quartet), which makes B2GP-PLYP-D3(BJ) less sure. Its own record has more doubts.", "ωB97M-V": 0.55, "PBE0-D3(BJ)": 0.57, "r²SCAN-D4": 0.86, "B2GP-PLYP-D3(BJ)": 0.91, "CCSD(T)": 0.76}, {"member": "FeH(CO) (X = H)", "note": "In the reference determinant of B2GP-PLYP-D3(BJ), FeH(CO) is a mixture of spins (⟨S²⟩ is 4.07, against 3.75 for a pure quartet), which makes B2GP-PLYP-D3(BJ) less sure. In ωB97M-V, FeH(CO)⁻ is a mixture of spins (⟨S²⟩ is 2.57, against 2.00 for a pure triplet), and no energy is corrected for that.", "ωB97M-V": 0.84, "PBE0-D3(BJ)": 0.8, "r²SCAN-D4": 0.89, "B2GP-PLYP-D3(BJ)": 0.23, "CCSD(T)": 1.07}, {"member": "FeF(CO) (X = F)", "note": "In the reference determinant of B2GP-PLYP-D3(BJ), FeF(CO) is a mixture of spins (⟨S²⟩ is 4.07, against 3.75 for a pure quartet), which makes B2GP-PLYP-D3(BJ) less sure. In ωB97M-V, FeF(CO)⁻ is a mixture of spins (⟨S²⟩ is 2.54, against 2.00 for a pure triplet), and no energy is corrected for that.", "ωB97M-V": 1.26, "PBE0-D3(BJ)": 1.21, "r²SCAN-D4": 1.29, "B2GP-PLYP-D3(BJ)": 0.8, "CCSD(T)": 1.52}, {"member": "FeCl(CO) (X = Cl)", "note": "In B2GP-PLYP-D3(BJ) the adiabatic affinity is above the vertical detachment energy, by up to 0.35 eV in electronic energy, which a method's own lowest structures and states couldn't give. These are single points on ωB97X-D3(BJ)'s, so at least one of the two values is poor there. In the reference determinant of B2GP-PLYP-D3(BJ), FeCl(CO) is a mixture of spins (⟨S²⟩ is 4.22, against 3.75 for a pure quartet), which makes B2GP-PLYP-D3(BJ) less sure. Its own record has more doubts.", "ωB97M-V": 1.42, "PBE0-D3(BJ)": 1.36, "r²SCAN-D4": 1.46, "B2GP-PLYP-D3(BJ)": 1.49, "CCSD(T)": 1.66}, {"member": "FeBr(CO) (X = Br)", "note": "In ωB97M-V, FeBr(CO)⁻ is a mixture of spins (⟨S²⟩ is 2.44, against 2.00 for a pure triplet), and no energy is corrected for that.", "ωB97M-V": 1.44, "PBE0-D3(BJ)": 1.38, "r²SCAN-D4": 1.49, "B2GP-PLYP-D3(BJ)": 1.02, "CCSD(T)": 1.69}, {"member": "FeI(CO) (X = I)", "note": "In ωB97M-V, FeI(CO)⁻ is a mixture of spins (⟨S²⟩ is 2.41, against 2.00 for a pure triplet), and no energy is corrected for that.", "ωB97M-V": 1.47, "PBE0-D3(BJ)": 1.41, "r²SCAN-D4": 1.51, "B2GP-PLYP-D3(BJ)": 1.06, "CCSD(T)": 1.72}], "agreement": {"margin": 0.05, "all methods": {"on_each_member's_sign": {"agree": 6, "disagree": 0}, "on_each_pair's_order": {"agree": 10, "disagree": 3, "too_close_to_tell": 2}}, "PBE0-D3(BJ) against ωB97M-V": {"on_each_member's_sign": {"agree": 6, "disagree": 0}, "on_each_pair's_order": {"agree": 12, "disagree": 0, "too_close_to_tell": 3}, "mean_difference": -0.0417, "mean_absolute_difference_as_percent_of_the_mean_size": 4.2, "mean_absolute_difference_in_changes_between_members_as_percent_of_their_mean_size": 7.2}, "r²SCAN-D4 against ωB97M-V": {"on_each_member's_sign": {"agree": 6, "disagree": 0}, "on_each_pair's_order": {"agree": 11, "disagree": 0, "too_close_to_tell": 4}, "mean_difference": 0.0867, "mean_absolute_difference_as_percent_of_the_mean_size": 7.4, "mean_absolute_difference_in_changes_between_members_as_percent_of_their_mean_size": 22.0}, "B2GP-PLYP-D3(BJ) against ωB97M-V": {"on_each_member's_sign": {"agree": 6, "disagree": 0}, "on_each_pair's_order": {"agree": 10, "disagree": 2, "too_close_to_tell": 3}, "mean_difference": -0.245, "mean_absolute_difference_as_percent_of_the_mean_size": 33.4, "mean_absolute_difference_in_changes_between_members_as_percent_of_their_mean_size": 98.3}, "CCSD(T) against ωB97M-V": {"on_each_member's_sign": {"agree": 6, "disagree": 0}, "on_each_pair's_order": {"agree": 12, "disagree": 0, "too_close_to_tell": 3}, "mean_difference": 0.24, "mean_absolute_difference_as_percent_of_the_mean_size": 20.6, "mean_absolute_difference_in_changes_between_members_as_percent_of_their_mean_size": 4.9}}}, {"quantity": "the peak of the total cross section for ionisation by electrons, in Å²", "methods_and_checks": ["The binary-encounter-Bethe (BEB) model, on PySCF's Hartree–Fock orbitals with its threshold moved to DFT's ionisation energy, or on G₀W₀'s levels from ωB97X-D3(BJ). Both have core potentials beyond Ne. On 1 measured peak cross section of a transition metal's compound, BEB on Hartree–Fock's levels is off by 0.30 Å² (2.0%), but that is too few to judge."], "members": [{"member": "FeCp(CO) (X = Cp)", "note": "In the reference determinant of B2GP-PLYP-D3(BJ), FeCp(CO) is a mixture of spins (⟨S²⟩ is 4.20, against 3.75 for a pure quartet), which makes B2GP-PLYP-D3(BJ) less sure.", "BEB on Hartree–Fock's levels": 16.1, "BEB on G₀W₀'s levels": 19.1}, {"member": "FeH(CO) (X = H)", "note": "In the reference determinant of B2GP-PLYP-D3(BJ), FeH(CO) is a mixture of spins (⟨S²⟩ is 4.07, against 3.75 for a pure quartet), which makes B2GP-PLYP-D3(BJ) less sure.", "BEB on Hartree–Fock's levels": 6.39, "BEB on G₀W₀'s levels": 7.73}, {"member": "FeF(CO) (X = F)", "note": "In the reference determinant of B2GP-PLYP-D3(BJ), FeF(CO) is a mixture of spins (⟨S²⟩ is 4.07, against 3.75 for a pure quartet), which makes B2GP-PLYP-D3(BJ) less sure.", "BEB on Hartree–Fock's levels": 6.64, "BEB on G₀W₀'s levels": 8.29}, {"member": "FeCl(CO) (X = Cl)", "note": "In the reference determinant of B2GP-PLYP-D3(BJ), FeCl(CO) is a mixture of spins (⟨S²⟩ is 4.22, against 3.75 for a pure quartet), which makes B2GP-PLYP-D3(BJ) less sure.", "BEB on Hartree–Fock's levels": 8.78, "BEB on G₀W₀'s levels": 10.2}, {"member": "FeBr(CO) (X = Br)", "BEB on Hartree–Fock's levels": 9.53, "BEB on G₀W₀'s levels": 10.9}, {"member": "FeI(CO) (X = I)", "BEB on Hartree–Fock's levels": 10.6, "BEB on G₀W₀'s levels": 12.0}], "agreement": {"BEB on G₀W₀'s levels against BEB on Hartree–Fock's levels": {"on_each_member's_sign": {"agree": 6, "disagree": 0}, "on_each_pair's_order": {"agree": 15, "disagree": 0}, "mean_difference": 1.7, "mean_absolute_difference_as_percent_of_the_mean_size": 17.5, "mean_absolute_difference_in_changes_between_members_as_percent_of_their_mean_size": 15.0}}}, {"quantity": "the mean static electronic polarisability, in Å³", "methods_and_checks": ["ωB97M-V without its VV10 term, in PySCF, with all electrons in x2c-TZVPPall and diffuse functions. The polarisability is the electronic part alone, from the dipole in small static fields. The check that follows covers only the members that are marked as within it. On 16 measured polarisabilities (of hydrides, halides, three metallocenes and OsO4), ωB97M-V is off by a mean of 0.31 Å³ (3.6%), which passes the limit of 6% that was set beforehand, as do its trends."], "members": [{"member": "FeCp(CO) (X = Cp)", "note": "In the reference determinant of B2GP-PLYP-D3(BJ), FeCp(CO) is a mixture of spins (⟨S²⟩ is 4.20, against 3.75 for a pure quartet), which makes B2GP-PLYP-D3(BJ) less sure.", "ωB97M-V": 15.0}, {"member": "FeH(CO) (X = H)", "note": "In the reference determinant of B2GP-PLYP-D3(BJ), FeH(CO) is a mixture of spins (⟨S²⟩ is 4.07, against 3.75 for a pure quartet), which makes B2GP-PLYP-D3(BJ) less sure.", "ωB97M-V": 7.86}, {"member": "FeF(CO) (X = F)", "note": "In the reference determinant of B2GP-PLYP-D3(BJ), FeF(CO) is a mixture of spins (⟨S²⟩ is 4.07, against 3.75 for a pure quartet), which makes B2GP-PLYP-D3(BJ) less sure.", "ωB97M-V": 7.25}, {"member": "FeCl(CO) (X = Cl)", "note": "In the reference determinant of B2GP-PLYP-D3(BJ), FeCl(CO) is a mixture of spins (⟨S²⟩ is 4.22, against 3.75 for a pure quartet), which makes B2GP-PLYP-D3(BJ) less sure.", "ωB97M-V": 9.75}, {"member": "FeBr(CO) (X = Br)", "ωB97M-V": 11.0}, {"member": "FeI(CO) (X = I)", "ωB97M-V": 13.3}]}]}